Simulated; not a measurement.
{"formula": "NbN2F5", "space_group": "Imm2", "property": "a calculation that gave no result", "of": {"calculation": "the phonons' Boltzmann equation", "settings": {"functional": "r2SCAN", "temperature": 300, "grain": 100}}, "method": {"name": "the phonons' Boltzmann equation, for the crystal as relaxed in r²SCAN+rVV10", "program": "dft"}, "notes": ["The remaining notes are on the crystal's structure and ground state.", "The gap of a halide in r²SCAN+rVV10 is typically 25 to 35% too narrow, by our tests."], "structure": {"cell": {"a": 7.185, "b": 8.498, "c": 4.198}, "sites": [["Nb", "2a", 0, 0, 0], ["N", "4c", 0.4239, 0, 0.4026], ["F", "2a", 0, 0, 0.4517], ["F", "8e", 0.1786, 0.152, 0.912]], "relaxed_in": "r²SCAN+rVV10", "starting_structure": "a calculated one from the Alexandria database"}, "ground_state": {"method": "r²SCAN+rVV10", "program": "dft", "energy_above_hull_meV_per_atom": 61, "magnetic_order": "none"}, "notes_on_the_results": {"notes": ["The conductivity isn't settled, since the fitted force constants miss the harmonic forces by 12.1%, where the limit is 5%. That is a failure of the fit, which can come of displacing a loosely held atom too far, and isn't a finding about the crystal."]}, "run_times": {"this_calculation": ["Drawing of randomly displaced supercells: 2 s on 4 vCPUs (AMD EPYC).", "r²SCAN+rVV10 single point, 142 runs: from 5 s (24 atoms, 4 k-points) to 25 s (40 atoms, 6 k-points) on 4 vCPUs, summing to 31 min.", "r²SCAN+rVV10 single point, 40 runs (40 atoms): from 4 s to 10 s (both of those: 2×2×2 k-mesh) on 16 vCPUs, summing to 4.1 min.", "r²SCAN DFPT permittivity and Born charges with their ground state (8 atoms, 80 k-points, further k-points of its own for the field's response): 24 s on 4 vCPUs (Intel Xeon).", "phono3py, harmonic phonons, after a fit of force constants to given forces (8 atoms, 1,274 q-points): 54 s on 16 vCPUs (AMD EPYC).", "Together these used 3.4 vCPU-hours."]}}